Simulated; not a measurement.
{"formula": "KMnIrAs2", "space_group": "I-4m2", "property": "relaxed structure and formation energy", "method": {"name": "r²SCAN", "program": "dft", "known_error": "On magnetic metals in our tests, it missed measured formation enthalpies by 0.08 eV per atom and volumes by 2% on average. Its competing phases and elements may have used any of our builds. Put on one zero, their energies agreed within 0.13 meV per atom in nine of ten, but about one magnetic run in fifty ended in another state."}, "notes": ["A learned potential took the relaxation's first steps, and DFT finished it. No distortion of lower symmetry was looked for, except any that an order of spins or orbitals brings, so the crystal may be unstable against one.", "The values with spin–orbit coupling rest on a further run, with no atom moved and the spins started along c. All the others leave it out.", "The hull is built from a list of measured and predicted phases of these elements, in the same method. Most of those were relaxed by a learned potential and then loosely by DFT, which in a few left the potential's cell as it was.", "In our tests the cohesive energies of 22 transition metals missed by 0.4 eV per atom on average, and a compound carries its elements' errors in proportion.", "The states at the Fermi level are averaged over about 0.1 eV.", "Our list of phases has no other structure of this formula, so none was compared.", "r²SCAN can give a metal moments that are too large, or that the real one lacks, and can choose the wrong order."], "structure": {"cell": {"a": 3.896, "c": 14.114}, "sites": [["K", "2a", 0, 0, 0], ["Mn", "2c", 0, 0.5, 0.25], ["Ir", "2d", 0, 0.5, 0.75], ["As", "4e", 0, 0, 0.3562]], "relaxed_in": "r²SCAN", "before_relaxation": {"source": "a calculated one from the Open Quantum Materials Database", "space_group": "I-4m2", "cell": {"a": 3.921, "c": 14.152}, "sites": [["K", "2a", 0, 0, 0], ["Mn", "2c", 0, 0.5, 0.25], ["Ir", "2d", 0, 0.5, 0.75], ["As", "4e", 0, 0, 0.354]]}}, "values": {"formation_energy_eV_per_atom": -0.522, "energy_above_hull_meV_per_atom": 88, "cohesive_energy_eV_per_atom": 3.91, "band_gap_eV": 0.0, "states_at_fermi_level_per_eV_per_atom": 0.3, "unenhanced_sommerfeld_coefficient_mJ_per_K2_per_mol_of_atoms": 0.7, "density_g_per_cm3": 6.76, "volume_Å3_per_atom": 21.42, "magnetic_order": "antiferromagnetic", "kind_of_order_is_decided_in_this_method": true, "net_moment_μB_per_formula_unit": 0.0, "formation_energy_with_spin_orbit_eV_per_atom": -0.518, "band_gap_with_spin_orbit_eV": 0.0, "states_at_fermi_level_with_spin_orbit_per_eV_per_atom": 0.31, "dimensions_of_bonding": 3, "is_polar": false, "nearest_neighbours_Å": {"Ir–As": 2.46, "Mn–As": 2.46, "K–As": 3.42}, "neighbours": {"K": "8 As at 3.42 Å [KAs₈ cube]", "Mn": "4 As at 2.46 Å and 4 Ir at 2.75 Å [MnAs₄ tetrahedron, angles 105 to 112°]", "Ir": "4 As at 2.46 Å and 4 Mn at 2.75 Å [IrAs₄ tetrahedron, angles 105 to 112°]", "As": "2 Mn at 2.46 Å, 2 Ir at 2.46 Å and 4 K at 3.42 Å"}, "shortest_distances_of_other_pairs_Å": {"K–K": 3.9, "Mn–Mn": 3.9, "Ir–Ir": 3.9}, "lowest_mixture_of_other_formulas": [{"formula": "KMnAs", "space_group": "P4/nmm", "share_of_atoms": 0.48, "formation_energy_eV_per_atom": -0.691, "structure_is_from": "the Materials Project"}, {"formula": "IrAs2", "space_group": "P2_1/c", "share_of_atoms": 0.24, "formation_energy_eV_per_atom": -0.555, "structure_is_from": "the Materials Project"}, {"formula": "KIr2As2", "space_group": "I4/mmm", "share_of_atoms": 0.2, "formation_energy_eV_per_atom": -0.54, "structure_is_from": "the Materials Project"}, {"formula": "MnIr", "space_group": "P4/mmm", "share_of_atoms": 0.08, "formation_energy_eV_per_atom": -0.471, "structure_is_by_analogy": true}], "energy_above_that_mixture_meV_per_atom": 88}, "notes_on_the_results": {"notes": ["Through its 4 As, Mn shares edges with 4 Ir, and corners with 4 Mn (Mn–As–Mn 105°). Through its 4 As, Ir shares edges with 4 Mn, and corners with 4 Ir (Ir–As–Ir 105°). That count leaves out K.", "The formation energy is relative to bcc K, antiferromagnetic δ-Mn (lower in r²SCAN than its usual form), fcc Ir and black As (not its usual form)."]}, "run_times": {"relaxation_and_ground_state": ["The learned potential PET-OMat, first guess at the structure, which DFT may not use (5 atoms): 6 s on 4 vCPUs (AMD EPYC).", "r²SCAN single point, 2 runs (5 atoms, spin-polarised): 21 s (100 k-points) and 32 s (400 k-points, light settings) on 4 vCPUs (Intel Xeon).", "r²SCAN relaxation (5 atoms, 400 k-points, spin-polarised, 6 steps): 27 s on 4 vCPUs (Intel Xeon).", "r²SCAN single point, 6 runs (spin-polarised): from 20 s (5 atoms, 400 k-points, light settings) to 41 s (5 atoms, 800 k-points) on 4 vCPUs (Intel Xeon), summing to 2.6 min.", "r²SCAN single point, 4 runs (spin-polarised): from 11 s (10 atoms, 400 k-points) to 57 s (20 atoms, 144 k-points, light settings) on 16 vCPUs (Intel Xeon), summing to 1.9 min.", "r²SCAN single point with band energies (10 atoms, 400 k-points, bands at 123 k-points, spin-polarised): 27 s on 16 vCPUs (Intel Xeon).", "r²SCAN single point with density of states (10 atoms, 98 k-points, 784-point k-mesh for the density of states, spin-polarised): 22 s on 16 vCPUs (Intel Xeon).", "r²SCAN+SOC single point with density of states (10 atoms, 98 k-points, 784-point k-mesh for the density of states): 51 s on 16 vCPUs (Intel Xeon).", "Together these used 73 vCPU-minutes."]}}